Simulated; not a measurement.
{"material": "amorphous Ti₀.₆Sc₀.₄O₁.₈ on 4H-SiC", "family": "amorphous insulators on GaN and silicon carbide", "design": {"channel": "4H-SiC", "host": "Ti", "guest": "Sc", "share": 0.4, "nitrogen": 0}, "what": "one periodic stack of amorphous Ti₀.₆Sc₀.₄O₁.₈ and 4H-SiC(0001), with two interfaces", "formula": "Sc14Ti21C120H24O75Si120", "method": "Quenched from the melt with the learned potential PET-MAD, and partly relaxed in r²SCAN with the channel's inner planes held. The barriers use this stack's line-up, HSE06 edges for the channel, and dielectric-dependent PBE0 edges for the vibrating glass. The channel is two mirrored halves, whose backs are capped with hydrogen and face each other across a gap.", "check_against_measurements": {"summary": "Barriers for holes were compared with 18 photoemission values from three groups, mostly of simple oxides on GaN. A change of insulator within one group's values was 0.63 eV off, against 1.03 eV for predicting no change, but among the metal oxides alone it was hardly better than predicting no change. Barriers for electrons failed the same check (1.6 eV off, no better than no change), and oxynitrides, the interface's own dipole and the other properties are unchecked.", "properties": {"barrier for holes": {"bar": "missed, with an error in a change of 0.63 eV, where 0.5 was allowed and predicting no change gives 1.03", "least_change_taken_as_resolved": "0.65 eV"}}, "failed": {"barrier for electrons": "an error in a change of 1.63 eV, against a bar of 0.50 and 1.60 for predicting no change"}}, "known_limit": "Against 12 measured cases on GaN and SiC, ten of this method's conduction edges were within about 0.8 eV, as often high as low. MgO's was about 3 eV too low, and that of an oxide of Al and Ti 1.5 eV too high. So a change in the barrier for electrons between insulators was no better than predicting none.", "caveats": ["By our own rule, a cell is partly crystallised if its cations' strongest Bragg peak is over half a perfect crystal's. Glassy ones have 0.15 to 0.4 of it, and some lie between.", "The hybrid's gaps of these glasses can miss those of real films by about 2 eV either way. Silica's is 9.9 eV against a measured 8.9 (Afanas'ev and Stesmans, 2000), and MgO's barriers on GaN are 2.3 eV for holes and 0.1 for electrons, against a measured 1.2 and 2.8 (Supardan and colleagues, 2019)."], "quench_ps": 13.8, "partly_crystallised": false, "strongest_bragg_peak_of_the_cations": 0.329, "barriers_ev": {"electrons": -0.214, "holes": 2.025}, "r2scan_gap_at_one_k_point_ev": 1.827, "largest_force_left_ev_angstrom": 0.106, "structure_from_learned_potential": {"lattice_angstrom": [[9.228, 5.328, 0.0], [-9.228, 5.328, 0.0], [0.0, 0.0, 43.877]], "sites_fractional": [["Si", 0.0017, 0.5066, 0.6239], ["Si", 0.1705, 0.8351, 0.6254], ["Si", 0.0029, 0.0044, 0.6257], ["Si", 0.1696, 0.3359, 0.6241], ["Si", 0.3318, 0.6672, 0.6251], ["Si", 0.3365, 0.1698, 0.6262], ["Si", 0.505, 0.5063, 0.6253], ["Si", 0.6729, 0.8377, 0.6262], ["Si", 0.5008, 0.003, 0.6257], ["Si", 0.6678, 0.339, 0.6235], ["Si", 0.8349, 0.6707, 0.6242], ["Si", 0.8367, 0.1675, 0.6241], ["C", 0.1687, 0.6699, 0.6095], ["C", 0.3351, 0.003, 0.6109], ["C", 0.1702, 0.1692, 0.6109], ["C", 0.3366, 0.5032, 0.6108], ["C", 0.5025, 0.8355, 0.6123], ["C", 0.5001, 0.3367, 0.6105], ["C", 0.669, 0.6713, 0.6102], ["C", 0.8358, 0.0019, 0.61], ["C", 0.6687, 0.1697, 0.6109], ["C", 0.8344, 0.5035, 0.6096], ["C", 0.0038, 0.8369, 0.6113], ["C", 0.002, 0.3372, 0.6108], ["Si", 0.167, 0.6674, 0.567], ["Si", 0.3334, 0.0005, 0.5677], ["Si", 0.1674, 0.1668, 0.5676], ["Si", 0.3341, 0.5006, 0.5675], ["Si", 0.5005, 0.8337, 0.5681], ["Si", 0.4995, 0.3338, 0.5674], ["Si", 0.6669, 0.6676, 0.5673], ["Si", 0.8335, 0.9998, 0.5673], ["Si", 0.6667, 0.1669, 0.5675], ["Si", 0.8335, 0.5007, 0.5669], ["Si", 0.0008, 0.8341, 0.5678], ["Si", 0.0003, 0.334, 0.5673], ["C", 0.1667, 0.5, 0.553], ["C", 0.3333, 0.8333, 0.553], ["C", 0.1667, 1.0, 0.553], ["C", 0.3333, 0.3333, 0.553], ["C", 0.5, 0.6667, 0.553], ["C", 0.5, 0.1667, 0.553], ["C", 0.6667, 0.5, 0.553], ["C", 0.8333, 0.8333, 0.553], ["C", 0.6667, 1.0, 0.553], ["C", 0.8333, 0.3333, 0.553], ["C", 0.0, 0.6667, 0.553], ["C", 0.0, 0.1667, 0.553], ["Si", 0.1667, 0.5, 0.5098], ["Si", 0.3333, 0.8333, 0.5098], ["Si", 0.1667, 1.0, 0.5098], ["Si", 0.3333, 0.3333, 0.5098], ["Si", 0.5, 0.6667, 0.5098], ["Si", 0.5, 0.1667, 0.5098], ["Si", 0.6667, 0.5, 0.5098], ["Si", 0.8333, 0.8333, 0.5098], ["Si", 0.6667, 1.0, 0.5098], ["Si", 0.8333, 0.3333, 0.5098], ["Si", 0.0, 0.6667, 0.5098], ["Si", 0.0, 0.1667, 0.5098], ["C", 0.1667, 0.6667, 0.4954], ["C", 0.3333, 0.0, 0.4954], ["C", 0.1667, 0.1667, 0.4954], ["C", 0.3333, 0.5, 0.4954], ["C", 0.5, 0.8333, 0.4954], ["C", 0.5, 0.3333, 0.4954], ["C", 0.6667, 0.6667, 0.4954], ["C", 0.8333, 0.0, 0.4954], ["C", 0.6667, 0.1667, 0.4954], ["C", 0.8333, 0.5, 0.4954], ["C", 0.0, 0.8333, 0.4954], ["C", 0.0, 0.3333, 0.4954], ["Si", 0.1667, 0.6667, 0.4524], ["Si", 0.3333, 0.0, 0.4524], ["Si", 0.1667, 0.1667, 0.4524], ["Si", 0.3333, 0.5, 0.4524], ["Si", 0.5, 0.8333, 0.4524], ["Si", 0.5, 0.3333, 0.4524], ["Si", 0.6667, 0.6667, 0.4524], ["Si", 0.8333, 0.0, 0.4524], ["Si", 0.6667, 0.1667, 0.4524], ["Si", 0.8333, 0.5, 0.4524], ["Si", 0.0, 0.8333, 0.4524], ["Si", 0.0, 0.3333, 0.4524], ["C", 1.0, 0.5, 0.4382], ["C", 0.1667, 0.8333, 0.4382], ["C", 0.0, 0.0, 0.4382], ["C", 0.1667, 0.3333, 0.4382], ["C", 0.3333, 0.6667, 0.4382], ["C", 0.3333, 0.1667, 0.4382], ["C", 0.5, 0.5, 0.4382], ["C", 0.6667, 0.8333, 0.4382], ["C", 0.5, 1.0, 0.4382], ["C", 0.6667, 0.3333, 0.4382], ["C", 0.8333, 0.6667, 0.4382], ["C", 0.8333, 0.1667, 0.4382], ["Si", 1.0, 0.5, 0.395], ["Si", 0.1667, 0.8333, 0.395], ["Si", 0.0, 0.0, 0.395], ["Si", 0.1667, 0.3333, 0.395], ["Si", 0.3333, 0.6667, 0.395], ["Si", 0.3333, 0.1667, 0.395], ["Si", 0.5, 0.5, 0.395], ["Si", 0.6667, 0.8333, 0.395], ["Si", 0.5, 1.0, 0.395], ["Si", 0.6667, 0.3333, 0.395], ["Si", 0.8333, 0.6667, 0.395], ["Si", 0.8333, 0.1667, 0.395], ["C", 0.1667, 0.6667, 0.3807], ["C", 0.3333, 0.0, 0.3807], ["C", 0.1667, 0.1667, 0.3807], ["C", 0.3333, 0.5, 0.3807], ["C", 0.5, 0.8333, 0.3807], ["C", 0.5, 0.3333, 0.3807], ["C", 0.6667, 0.6667, 0.3807], ["C", 0.8333, 0.0, 0.3807], ["C", 0.6667, 0.1667, 0.3807], ["C", 0.8333, 0.5, 0.3807], ["C", 0.0, 0.8333, 0.3807], ["C", 0.0, 0.3333, 0.3807], ["H", 0.1667, 0.6667, 0.3563], ["H", 0.3333, 0.0, 0.3563], ["H", 0.1667, 0.1667, 0.3563], ["H", 0.3333, 0.5, 0.3563], ["H", 0.5, 0.8333, 0.3563], ["H", 0.5, 0.3333, 0.3563], ["H", 0.6667, 0.6667, 0.3563], ["H", 0.8333, 0.0, 0.3563], ["H", 0.6667, 0.1667, 0.3563], ["H", 0.8333, 0.5, 0.3563], ["H", 0.0, 0.8333, 0.3563], ["H", 0.0, 0.3333, 0.3563], ["Si", 0.0005, 0.5014, 0.9999], ["Si", 0.1651, 0.8325, 0.9998], ["Si", 0.9983, 0.9959, 0.001], ["Si", 0.1661, 0.3314, 0.0005], ["Si", 0.3288, 0.6638, 0.9993], ["Si", 0.3353, 0.1687, 0.9991], ["Si", 0.4971, 0.5003, 0.9981], ["Si", 0.6651, 0.8354, 0.9988], ["Si", 0.5002, 0.0041, 0.9998], ["Si", 0.6676, 0.3339, 0.0006], ["Si", 0.8366, 0.6662, 0.9987], ["Si", 0.8292, 0.1627, 0.0011], ["C", 0.1659, 0.6668, 0.0146], ["C", 0.3322, 0.001, 0.0134], ["C", 0.1679, 0.166, 0.0141], ["C", 0.332, 0.4991, 0.0143], ["C", 0.4972, 0.8336, 0.0133], ["C", 0.5003, 0.3354, 0.0137], ["C", 0.667, 0.6671, 0.012], ["C", 0.8313, 0.9978, 0.0151], ["C", 0.6661, 0.1676, 0.0152], ["C", 0.8335, 0.4995, 0.0141], ["C", 0.9995, 0.8309, 0.0149], ["C", 0.9987, 0.3325, 0.0137], ["Si", 0.1666, 0.6668, 0.0573], ["Si", 0.333, 0.0002, 0.057], ["Si", 0.1674, 0.1668, 0.0573], ["Si", 0.3333, 0.4999, 0.0572], ["Si", 0.4994, 0.8334, 0.0568], ["Si", 0.4998, 0.3339, 0.057], ["Si", 0.6668, 0.6669, 0.0563], ["Si", 0.8325, 0.9991, 0.0576], ["Si", 0.6665, 0.1668, 0.0577], ["Si", 0.8335, 0.5001, 0.0572], ["Si", 0.9997, 0.8325, 0.0574], ["Si", 0.9999, 0.3334, 0.0572], ["C", 0.1667, 0.5, 0.0716], ["C", 0.3333, 0.8333, 0.0716], ["C", 0.1667, 1.0, 0.0716], ["C", 0.3333, 0.3333, 0.0716], ["C", 0.5, 0.6667, 0.0716], ["C", 0.5, 0.1667, 0.0716], ["C", 0.6667, 0.5, 0.0716], ["C", 0.8333, 0.8333, 0.0716], ["C", 0.6667, 1.0, 0.0716], ["C", 0.8333, 0.3333, 0.0716], ["C", 0.0, 0.6667, 0.0716], ["C", 0.0, 0.1667, 0.0716], ["Si", 0.1667, 0.5, 0.1148], ["Si", 0.3333, 0.8333, 0.1148], ["Si", 0.1667, 1.0, 0.1148], ["Si", 0.3333, 0.3333, 0.1148], ["Si", 0.5, 0.6667, 0.1148], ["Si", 0.5, 0.1667, 0.1148], ["Si", 0.6667, 0.5, 0.1148], ["Si", 0.8333, 0.8333, 0.1148], ["Si", 0.6667, 1.0, 0.1148], ["Si", 0.8333, 0.3333, 0.1148], ["Si", 0.0, 0.6667, 0.1148], ["Si", 0.0, 0.1667, 0.1148], ["C", 0.1667, 0.6667, 0.1291], ["C", 0.3333, 0.0, 0.1291], ["C", 0.1667, 0.1667, 0.1291], ["C", 0.3333, 0.5, 0.1291], ["C", 0.5, 0.8333, 0.1291], ["C", 0.5, 0.3333, 0.1291], ["C", 0.6667, 0.6667, 0.1291], ["C", 0.8333, 0.0, 0.1291], ["C", 0.6667, 0.1667, 0.1291], ["C", 0.8333, 0.5, 0.1291], ["C", 0.0, 0.8333, 0.1291], ["C", 0.0, 0.3333, 0.1291], ["Si", 0.1667, 0.6667, 0.1722], ["Si", 0.3333, 0.0, 0.1722], ["Si", 0.1667, 0.1667, 0.1722], ["Si", 0.3333, 0.5, 0.1722], ["Si", 0.5, 0.8333, 0.1722], ["Si", 0.5, 0.3333, 0.1722], ["Si", 0.6667, 0.6667, 0.1722], ["Si", 0.8333, 0.0, 0.1722], ["Si", 0.6667, 0.1667, 0.1722], ["Si", 0.8333, 0.5, 0.1722], ["Si", 0.0, 0.8333, 0.1722], ["Si", 0.0, 0.3333, 0.1722], ["C", 1.0, 0.5, 0.1864], ["C", 0.1667, 0.8333, 0.1864], ["C", 0.0, 0.0, 0.1864], ["C", 0.1667, 0.3333, 0.1864], ["C", 0.3333, 0.6667, 0.1864], ["C", 0.3333, 0.1667, 0.1864], ["C", 0.5, 0.5, 0.1864], ["C", 0.6667, 0.8333, 0.1864], ["C", 0.5, 1.0, 0.1864], ["C", 0.6667, 0.3333, 0.1864], ["C", 0.8333, 0.6667, 0.1864], ["C", 0.8333, 0.1667, 0.1864], ["Si", 1.0, 0.5, 0.2295], ["Si", 0.1667, 0.8333, 0.2295], ["Si", 0.0, 0.0, 0.2295], ["Si", 0.1667, 0.3333, 0.2295], ["Si", 0.3333, 0.6667, 0.2295], ["Si", 0.3333, 0.1667, 0.2295], ["Si", 0.5, 0.5, 0.2295], ["Si", 0.6667, 0.8333, 0.2295], ["Si", 0.5, 1.0, 0.2295], ["Si", 0.6667, 0.3333, 0.2295], ["Si", 0.8333, 0.6667, 0.2295], ["Si", 0.8333, 0.1667, 0.2295], ["C", 0.1667, 0.6667, 0.2439], ["C", 0.3333, 0.0, 0.2439], ["C", 0.1667, 0.1667, 0.2439], ["C", 0.3333, 0.5, 0.2439], ["C", 0.5, 0.8333, 0.2439], ["C", 0.5, 0.3333, 0.2439], ["C", 0.6667, 0.6667, 0.2439], ["C", 0.8333, 0.0, 0.2439], ["C", 0.6667, 0.1667, 0.2439], ["C", 0.8333, 0.5, 0.2439], ["C", 0.0, 0.8333, 0.2439], ["C", 0.0, 0.3333, 0.2439], ["H", 0.1667, 0.6667, 0.2683], ["H", 0.3333, 0.0, 0.2683], ["H", 0.1667, 0.1667, 0.2683], ["H", 0.3333, 0.5, 0.2683], ["H", 0.5, 0.8333, 0.2683], ["H", 0.5, 0.3333, 0.2683], ["H", 0.6667, 0.6667, 0.2683], ["H", 0.8333, 0.0, 0.2683], ["H", 0.6667, 0.1667, 0.2683], ["H", 0.8333, 0.5, 0.2683], ["H", 0.0, 0.8333, 0.2683], ["H", 0.0, 0.3333, 0.2683], ["O", 0.0696, 0.8587, 0.8366], ["O", 0.3695, 0.761, 0.8691], ["O", 0.5457, 0.6762, 0.7179], ["Ti", 0.675, 0.6913, 0.6929], ["O", 0.6098, 0.8916, 0.8345], ["O", 0.691, 0.8396, 0.6639], ["O", 0.5214, 0.1766, 0.7151], ["O", 0.1557, 0.8235, 0.9624], ["O", 0.1482, 0.5039, 0.7143], ["O", 0.5056, 0.8549, 0.9161], ["Ti", 0.0365, 0.9848, 0.8116], ["Ti", 0.8467, 0.5307, 0.689], ["O", 0.9995, 0.3357, 0.7685], ["O", 0.0546, 0.0385, 0.7667], ["Ti", 0.4242, 0.9452, 0.8891], ["O", 0.8171, 0.1969, 0.8428], ["Sc", 0.2355, 0.3383, 0.8271], ["Sc", 0.3308, 0.9977, 0.6935], ["O", 0.3491, 0.1728, 0.6641], ["O", 0.6312, 0.593, 0.777], ["O", 0.2776, 0.8384, 0.8022], ["O", 0.6369, 0.3594, 0.8513], ["Sc", 0.7559, 0.3322, 0.8131], ["O", 0.2955, 0.4934, 0.9139], ["Ti", 0.0074, 0.88, 0.7416], ["Ti", 0.1962, 0.5764, 0.8667], ["O", 0.8103, 0.0397, 0.9093], ["O", 0.5551, 0.6311, 0.8906], ["O", 0.662, 0.3269, 0.9628], ["Ti", 0.5717, 0.4666, 0.872], ["O", 0.0111, 0.5144, 0.9624], ["O", 0.5333, 0.1945, 0.8037], ["Ti", 0.1877, 0.3622, 0.7014], ["O", 0.8168, 0.1431, 0.964], ["O", 0.3553, 0.1845, 0.9609], ["Ti", 0.0146, 0.6992, 0.9366], ["O", 0.7495, 0.3281, 0.766], ["O", 0.9995, 0.3175, 0.9157], ["O", 0.9771, 0.0343, 0.8553], ["Ti", 0.6618, 0.0078, 0.9343], ["O", 0.8302, 0.3688, 0.7073], ["Sc", 0.4831, 0.6651, 0.9336], ["O", 0.8335, 0.1569, 0.6616], ["Ti", 0.7655, 0.6721, 0.8043], ["O", 0.0909, 0.604, 0.8401], ["Ti", 0.5226, 0.2062, 0.9372], ["O", 0.1021, 0.6424, 0.7702], ["Sc", 0.6835, 0.1826, 0.6851], ["O", 0.8275, 0.6649, 0.6614], ["O", 0.307, 0.656, 0.6622], ["Ti", 0.1774, 0.6643, 0.6888], ["O", 0.6497, 0.8408, 0.9613], ["O", 0.995, 0.9924, 0.9647], ["Sc", 0.4499, 0.5458, 0.7545], ["O", 0.9849, 0.7911, 0.9068], ["O", 0.1397, 0.1542, 0.9079], ["Ti", 0.7993, 0.0442, 0.8183], ["O", 0.4451, 0.0413, 0.8511], ["O", 0.355, 0.3832, 0.7181], ["O", 0.4812, 0.5002, 0.9608], ["O", 0.6686, 0.3475, 0.6613], ["O", 0.5186, 0.5152, 0.6627], ["Ti", 0.0892, 0.2375, 0.7665], ["Sc", 0.9537, 0.1952, 0.8756], ["Sc", 0.3153, 0.3209, 0.9292], ["O", 0.3585, 0.5688, 0.8368], ["O", 0.463, 0.976, 0.7624], ["O", 0.6465, 0.625, 0.8401], ["O", 0.3161, 0.6458, 0.9623], ["O", 0.8505, 0.5547, 0.811], ["O", 0.1594, 0.3218, 0.9626], ["O", 0.1708, 0.3369, 0.6613], ["Sc", 0.0947, 0.9656, 0.8819], ["O", 0.2993, 0.8044, 0.7157], ["Sc", 0.9845, 0.1337, 0.9389], ["O", 0.0003, 0.0148, 0.6623], ["Sc", 0.8778, 0.0323, 0.6929], ["O", 0.1227, 0.3774, 0.859], ["O", 0.2717, 0.3691, 0.7802], ["Ti", 0.1318, 0.4817, 0.9333], ["O", 0.1162, 0.6082, 0.9064], ["O", 0.8283, 0.8817, 0.8083], ["O", 0.8586, 0.6616, 0.9617], ["O", 0.9945, 0.6491, 0.7139], ["Sc", 0.4908, 0.9727, 0.8097], ["Sc", 0.9544, 0.4632, 0.7452], ["O", 0.5022, 0.0155, 0.6631], ["O", 0.2482, 0.1396, 0.8236], ["Ti", 0.4378, 0.2, 0.8367], ["Ti", 0.52, 0.7069, 0.8539], ["O", 0.2862, 0.9729, 0.9011], ["O", 0.7193, 0.0853, 0.7218], ["O", 0.3903, 0.6845, 0.7687], ["O", 0.3992, 0.3526, 0.8559], ["O", 0.5899, 0.1184, 0.9094], ["O", 0.0194, 0.1686, 0.8076], ["O", 0.6833, 0.5242, 0.7088], ["O", 0.8504, 0.8481, 0.7163], ["O", 0.5146, 0.033, 0.9628], ["Ti", 0.6317, 0.1416, 0.7494], ["Ti", 0.0773, 0.7155, 0.8089], ["O", 0.0024, 0.5308, 0.661], ["O", 0.1869, 0.8324, 0.663], ["O", 0.5052, 0.3373, 0.9104], ["O", 0.1719, 0.9617, 0.7229], ["Ti", 0.3016, 0.7776, 0.76], ["Sc", 0.4985, 0.349, 0.692], ["O", 0.9749, 0.792, 0.7823], ["O", 0.708, 0.0822, 0.789], ["O", 0.0478, 0.1994, 0.7201]]}, "structure_after_r2scan": {"lattice_angstrom": [[9.228, 5.328, 0.0], [-9.228, 5.328, 0.0], [0.0, 0.0, 43.877]], "sites_fractional": [["Si", 0.0015, 0.5056, 0.6241], ["Si", 0.1704, 0.8334, 0.6251], ["Si", 0.0026, 0.0025, 0.6254], ["Si", 0.1693, 0.3343, 0.6238], ["Si", 0.3324, 0.6657, 0.6244], ["Si", 0.3358, 0.1677, 0.6259], ["Si", 0.5045, 0.5044, 0.6251], ["Si", 0.6721, 0.8354, 0.6258], ["Si", 0.5008, 0.0016, 0.6256], ["Si", 0.6678, 0.337, 0.6237], ["Si", 0.8345, 0.6688, 0.6243], ["Si", 0.8363, 0.1656, 0.6242], ["C", 0.1686, 0.6681, 0.6095], ["C", 0.3349, 0.0014, 0.6108], ["C", 0.1698, 0.1678, 0.6107], ["C", 0.3363, 0.5016, 0.6106], ["C", 0.5024, 0.8343, 0.6121], ["C", 0.5003, 0.3351, 0.6107], ["C", 0.6688, 0.6695, 0.6102], ["C", 0.8354, 0.0004, 0.61], ["C", 0.6687, 0.1684, 0.6109], ["C", 0.8343, 0.502, 0.6098], ["C", 0.0035, 0.835, 0.6113], ["C", 0.0017, 0.3361, 0.6111], ["Si", 0.1668, 0.667, 0.567], ["Si", 0.3333, 0.0002, 0.5676], ["Si", 0.1674, 0.1665, 0.5675], ["Si", 0.3341, 0.5003, 0.5673], ["Si", 0.5005, 0.8335, 0.568], ["Si", 0.4995, 0.3335, 0.5674], ["Si", 0.6669, 0.6673, 0.5673], ["Si", 0.8334, 0.9995, 0.5673], ["Si", 0.6668, 0.1667, 0.5675], ["Si", 0.8334, 0.5003, 0.567], ["Si", 0.0007, 0.8337, 0.5677], ["Si", 0.0001, 0.3338, 0.5675], ["C", 0.1667, 0.5, 0.553], ["C", 0.3333, 0.8333, 0.553], ["C", 0.1667, 1.0, 0.553], ["C", 0.3333, 0.3333, 0.553], ["C", 0.5, 0.6667, 0.553], ["C", 0.5, 0.1667, 0.553], ["C", 0.6667, 0.5, 0.553], ["C", 0.8333, 0.8333, 0.553], ["C", 0.6667, 1.0, 0.553], ["C", 0.8333, 0.3333, 0.553], ["C", 0.0, 0.6667, 0.553], ["C", 0.0, 0.1667, 0.553], ["Si", 0.1667, 0.5, 0.5098], ["Si", 0.3333, 0.8333, 0.5098], ["Si", 0.1667, 1.0, 0.5098], ["Si", 0.3333, 0.3333, 0.5098], ["Si", 0.5, 0.6667, 0.5098], ["Si", 0.5, 0.1667, 0.5098], ["Si", 0.6667, 0.5, 0.5098], ["Si", 0.8333, 0.8333, 0.5098], ["Si", 0.6667, 1.0, 0.5098], ["Si", 0.8333, 0.3333, 0.5098], ["Si", 0.0, 0.6667, 0.5098], ["Si", 0.0, 0.1667, 0.5098], ["C", 0.1667, 0.6667, 0.4954], ["C", 0.3333, 0.0, 0.4954], ["C", 0.1667, 0.1667, 0.4954], ["C", 0.3333, 0.5, 0.4954], ["C", 0.5, 0.8333, 0.4954], ["C", 0.5, 0.3333, 0.4954], ["C", 0.6667, 0.6667, 0.4954], ["C", 0.8333, 0.0, 0.4954], ["C", 0.6667, 0.1667, 0.4954], ["C", 0.8333, 0.5, 0.4954], ["C", 0.0, 0.8333, 0.4954], ["C", 0.0, 0.3333, 0.4954], ["Si", 0.1667, 0.6667, 0.4524], ["Si", 0.3333, 0.0, 0.4524], ["Si", 0.1667, 0.1667, 0.4524], ["Si", 0.3333, 0.5, 0.4524], ["Si", 0.5, 0.8333, 0.4524], ["Si", 0.5, 0.3333, 0.4524], ["Si", 0.6667, 0.6667, 0.4524], ["Si", 0.8333, 0.0, 0.4524], ["Si", 0.6667, 0.1667, 0.4524], ["Si", 0.8333, 0.5, 0.4524], ["Si", 0.0, 0.8333, 0.4524], ["Si", 0.0, 0.3333, 0.4524], ["C", 1.0, 0.5, 0.4382], ["C", 0.1667, 0.8333, 0.4382], ["C", 0.0, 0.0, 0.4382], ["C", 0.1667, 0.3333, 0.4382], ["C", 0.3333, 0.6667, 0.4382], ["C", 0.3333, 0.1667, 0.4382], ["C", 0.5, 0.5, 0.4382], ["C", 0.6667, 0.8333, 0.4382], ["C", 0.5, 1.0, 0.4382], ["C", 0.6667, 0.3333, 0.4382], ["C", 0.8333, 0.6667, 0.4382], ["C", 0.8333, 0.1667, 0.4382], ["Si", 1.0, 0.5, 0.395], ["Si", 0.1667, 0.8333, 0.395], ["Si", 0.0, 0.0, 0.395], ["Si", 0.1667, 0.3333, 0.395], ["Si", 0.3333, 0.6667, 0.395], ["Si", 0.3333, 0.1667, 0.395], ["Si", 0.5, 0.5, 0.395], ["Si", 0.6667, 0.8333, 0.395], ["Si", 0.5, 1.0, 0.395], ["Si", 0.6667, 0.3333, 0.395], ["Si", 0.8333, 0.6667, 0.395], ["Si", 0.8333, 0.1667, 0.395], ["C", 0.1667, 0.6667, 0.3807], ["C", 0.3333, 0.0, 0.3807], ["C", 0.1667, 0.1667, 0.3807], ["C", 0.3333, 0.5, 0.3807], ["C", 0.5, 0.8333, 0.3807], ["C", 0.5, 0.3333, 0.3807], ["C", 0.6667, 0.6667, 0.3807], ["C", 0.8333, 0.0, 0.3807], ["C", 0.6667, 0.1667, 0.3807], ["C", 0.8333, 0.5, 0.3807], ["C", 0.0, 0.8333, 0.3807], ["C", 0.0, 0.3333, 0.3807], ["H", 0.1667, 0.6667, 0.3563], ["H", 0.3333, 0.0, 0.3563], ["H", 0.1667, 0.1667, 0.3563], ["H", 0.3333, 0.5, 0.3563], ["H", 0.5, 0.8333, 0.3563], ["H", 0.5, 0.3333, 0.3563], ["H", 0.6667, 0.6667, 0.3563], ["H", 0.8333, 0.0, 0.3563], ["H", 0.6667, 0.1667, 0.3563], ["H", 0.8333, 0.5, 0.3563], ["H", 0.0, 0.8333, 0.3563], ["H", 0.0, 0.3333, 0.3563], ["Si", 0.9987, 0.5001, 0.9998], ["Si", 0.1633, 0.8308, 0.9999], ["Si", 0.9968, 0.9943, 0.001], ["Si", 0.1641, 0.3291, 0.0003], ["Si", 0.327, 0.6611, 0.9992], ["Si", 0.3332, 0.1662, 0.9994], ["Si", 0.495, 0.4974, 0.9982], ["Si", 0.6631, 0.8329, 0.9989], ["Si", 0.4984, 0.0017, 0.0003], ["Si", 0.6659, 0.332, 0.0007], ["Si", 0.8347, 0.6649, 0.9991], ["Si", 0.8269, 0.1606, 0.0011], ["C", 0.1646, 0.6653, 0.0143], ["C", 0.3305, 0.9989, 0.0135], ["C", 0.1662, 0.1642, 0.014], ["C", 0.3303, 0.4969, 0.0142], ["C", 0.4955, 0.8314, 0.0132], ["C", 0.4988, 0.3332, 0.0137], ["C", 0.6651, 0.665, 0.0119], ["C", 0.8298, 0.996, 0.0149], ["C", 0.6647, 0.166, 0.0152], ["C", 0.8319, 0.498, 0.014], ["C", 0.9981, 0.8298, 0.0149], ["C", 0.997, 0.331, 0.0133], ["Si", 0.1664, 0.6665, 0.0572], ["Si", 0.3325, 0.9997, 0.0571], ["Si", 0.1672, 0.1664, 0.0572], ["Si", 0.3328, 0.4993, 0.0571], ["Si", 0.499, 0.8329, 0.0568], ["Si", 0.4995, 0.3335, 0.057], ["Si", 0.6665, 0.6665, 0.0564], ["Si", 0.8322, 0.9987, 0.0575], ["Si", 0.6664, 0.1665, 0.0577], ["Si", 0.8332, 0.4997, 0.0572], ["Si", 0.9995, 0.8323, 0.0574], ["Si", 0.9995, 0.3331, 0.0571], ["C", 0.1667, 0.5, 0.0716], ["C", 0.3333, 0.8333, 0.0716], ["C", 0.1667, 1.0, 0.0716], ["C", 0.3333, 0.3333, 0.0716], ["C", 0.5, 0.6667, 0.0716], ["C", 0.5, 0.1667, 0.0716], ["C", 0.6667, 0.5, 0.0716], ["C", 0.8333, 0.8333, 0.0716], ["C", 0.6667, 1.0, 0.0716], ["C", 0.8333, 0.3333, 0.0716], ["C", 0.0, 0.6667, 0.0716], ["C", 0.0, 0.1667, 0.0716], ["Si", 0.1667, 0.5, 0.1148], ["Si", 0.3333, 0.8333, 0.1148], ["Si", 0.1667, 1.0, 0.1148], ["Si", 0.3333, 0.3333, 0.1148], ["Si", 0.5, 0.6667, 0.1148], ["Si", 0.5, 0.1667, 0.1148], ["Si", 0.6667, 0.5, 0.1148], ["Si", 0.8333, 0.8333, 0.1148], ["Si", 0.6667, 1.0, 0.1148], ["Si", 0.8333, 0.3333, 0.1148], ["Si", 0.0, 0.6667, 0.1148], ["Si", 0.0, 0.1667, 0.1148], ["C", 0.1667, 0.6667, 0.1291], ["C", 0.3333, 0.0, 0.1291], ["C", 0.1667, 0.1667, 0.1291], ["C", 0.3333, 0.5, 0.1291], ["C", 0.5, 0.8333, 0.1291], ["C", 0.5, 0.3333, 0.1291], ["C", 0.6667, 0.6667, 0.1291], ["C", 0.8333, 0.0, 0.1291], ["C", 0.6667, 0.1667, 0.1291], ["C", 0.8333, 0.5, 0.1291], ["C", 0.0, 0.8333, 0.1291], ["C", 0.0, 0.3333, 0.1291], ["Si", 0.1667, 0.6667, 0.1722], ["Si", 0.3333, 0.0, 0.1722], ["Si", 0.1667, 0.1667, 0.1722], ["Si", 0.3333, 0.5, 0.1722], ["Si", 0.5, 0.8333, 0.1722], ["Si", 0.5, 0.3333, 0.1722], ["Si", 0.6667, 0.6667, 0.1722], ["Si", 0.8333, 0.0, 0.1722], ["Si", 0.6667, 0.1667, 0.1722], ["Si", 0.8333, 0.5, 0.1722], ["Si", 0.0, 0.8333, 0.1722], ["Si", 0.0, 0.3333, 0.1722], ["C", 1.0, 0.5, 0.1864], ["C", 0.1667, 0.8333, 0.1864], ["C", 0.0, 0.0, 0.1864], ["C", 0.1667, 0.3333, 0.1864], ["C", 0.3333, 0.6667, 0.1864], ["C", 0.3333, 0.1667, 0.1864], ["C", 0.5, 0.5, 0.1864], ["C", 0.6667, 0.8333, 0.1864], ["C", 0.5, 1.0, 0.1864], ["C", 0.6667, 0.3333, 0.1864], ["C", 0.8333, 0.6667, 0.1864], ["C", 0.8333, 0.1667, 0.1864], ["Si", 1.0, 0.5, 0.2295], ["Si", 0.1667, 0.8333, 0.2295], ["Si", 0.0, 0.0, 0.2295], ["Si", 0.1667, 0.3333, 0.2295], ["Si", 0.3333, 0.6667, 0.2295], ["Si", 0.3333, 0.1667, 0.2295], ["Si", 0.5, 0.5, 0.2295], ["Si", 0.6667, 0.8333, 0.2295], ["Si", 0.5, 1.0, 0.2295], ["Si", 0.6667, 0.3333, 0.2295], ["Si", 0.8333, 0.6667, 0.2295], ["Si", 0.8333, 0.1667, 0.2295], ["C", 0.1667, 0.6667, 0.2439], ["C", 0.3333, 0.0, 0.2439], ["C", 0.1667, 0.1667, 0.2439], ["C", 0.3333, 0.5, 0.2439], ["C", 0.5, 0.8333, 0.2439], ["C", 0.5, 0.3333, 0.2439], ["C", 0.6667, 0.6667, 0.2439], ["C", 0.8333, 0.0, 0.2439], ["C", 0.6667, 0.1667, 0.2439], ["C", 0.8333, 0.5, 0.2439], ["C", 0.0, 0.8333, 0.2439], ["C", 0.0, 0.3333, 0.2439], ["H", 0.1667, 0.6667, 0.2683], ["H", 0.3333, 0.0, 0.2683], ["H", 0.1667, 0.1667, 0.2683], ["H", 0.3333, 0.5, 0.2683], ["H", 0.5, 0.8333, 0.2683], ["H", 0.5, 0.3333, 0.2683], ["H", 0.6667, 0.6667, 0.2683], ["H", 0.8333, 0.0, 0.2683], ["H", 0.6667, 0.1667, 0.2683], ["H", 0.8333, 0.5, 0.2683], ["H", 0.0, 0.8333, 0.2683], ["H", 0.0, 0.3333, 0.2683], ["O", 0.0601, 0.8432, 0.8357], ["O", 0.3694, 0.7486, 0.8686], ["O", 0.5405, 0.6681, 0.7179], ["Ti", 0.6674, 0.6836, 0.6922], ["O", 0.6094, 0.8786, 0.8343], ["O", 0.6882, 0.8349, 0.6636], ["O", 0.5198, 0.1694, 0.7154], ["O", 0.1538, 0.8227, 0.9623], ["O", 0.1444, 0.4986, 0.7131], ["O", 0.4993, 0.8448, 0.9163], ["Ti", 0.0318, 0.9689, 0.8092], ["Ti", 0.8461, 0.5309, 0.6899], ["O", 0.0039, 0.3227, 0.7656], ["O", 0.0543, 0.0206, 0.7656], ["Ti", 0.4168, 0.9324, 0.889], ["O", 0.8165, 0.1879, 0.8424], ["Sc", 0.2322, 0.3238, 0.8265], ["Sc", 0.3296, 0.9927, 0.6928], ["O", 0.348, 0.1688, 0.6638], ["O", 0.6298, 0.5782, 0.777], ["O", 0.2748, 0.8261, 0.8018], ["O", 0.6323, 0.3434, 0.8515], ["Sc", 0.7512, 0.316, 0.8141], ["O", 0.2918, 0.485, 0.9134], ["Ti", 0.0008, 0.8559, 0.7388], ["Ti", 0.1959, 0.5639, 0.8669], ["O", 0.8035, 0.0342, 0.9095], ["O", 0.5505, 0.6171, 0.8903], ["O", 0.6607, 0.3241, 0.9627], ["Ti", 0.5666, 0.4516, 0.8722], ["O", 0.0081, 0.5137, 0.962], ["O", 0.5281, 0.18, 0.8035], ["Ti", 0.1837, 0.3551, 0.7012], ["O", 0.8116, 0.1387, 0.9639], ["O", 0.3512, 0.178, 0.9609], ["Ti", 0.0102, 0.6956, 0.9376], ["O", 0.749, 0.3148, 0.7667], ["O", 0.9963, 0.3143, 0.9155], ["O", 0.9639, 0.023, 0.8545], ["Ti", 0.6545, 0.9996, 0.9349], ["O", 0.8319, 0.3676, 0.7073], ["Sc", 0.4798, 0.6564, 0.9338], ["O", 0.8323, 0.1535, 0.6618], ["Ti", 0.7647, 0.6581, 0.8044], ["O", 0.0918, 0.5926, 0.8399], ["Ti", 0.5195, 0.1994, 0.9383], ["O", 0.1009, 0.6289, 0.7703], ["Sc", 0.6833, 0.1796, 0.6855], ["O", 0.8261, 0.6607, 0.6614], ["O", 0.311, 0.6542, 0.6618], ["Ti", 0.1816, 0.6594, 0.6875], ["O", 0.6457, 0.8358, 0.9612], ["O", 0.9937, 0.9907, 0.9646], ["Sc", 0.4482, 0.5326, 0.7544], ["O", 0.9764, 0.7791, 0.9062], ["O", 0.1293, 0.1458, 0.9069], ["Ti", 0.7977, 0.03, 0.8191], ["O", 0.4453, 0.0275, 0.8508], ["O", 0.3518, 0.3766, 0.7177], ["O", 0.4781, 0.4945, 0.9608], ["O", 0.6682, 0.344, 0.6615], ["O", 0.5168, 0.5117, 0.6626], ["Ti", 0.0897, 0.2202, 0.7653], ["Sc", 0.9505, 0.1861, 0.8761], ["Sc", 0.3084, 0.3117, 0.929], ["O", 0.3573, 0.5543, 0.8364], ["O", 0.4617, 0.9622, 0.7625], ["O", 0.6456, 0.6109, 0.8401], ["O", 0.3134, 0.6402, 0.962], ["O", 0.8492, 0.5399, 0.8107], ["O", 0.1557, 0.3172, 0.9623], ["O", 0.1716, 0.3342, 0.6611], ["Sc", 0.0822, 0.9531, 0.881], ["O", 0.2937, 0.7976, 0.716], ["Sc", 0.978, 0.1292, 0.9392], ["O", 0.0004, 0.0105, 0.662], ["Sc", 0.8766, 0.0243, 0.6921], ["O", 0.1199, 0.3642, 0.8581], ["O", 0.2719, 0.353, 0.7797], ["Ti", 0.1293, 0.4778, 0.9333], ["O", 0.119, 0.6024, 0.9054], ["O", 0.8249, 0.8674, 0.8072], ["O", 0.8559, 0.661, 0.962], ["O", 0.9827, 0.651, 0.7167], ["Sc", 0.489, 0.9575, 0.8097], ["Sc", 0.9499, 0.4519, 0.7459], ["O", 0.5023, 0.0135, 0.663], ["O", 0.2422, 0.123, 0.8242], ["Ti", 0.4338, 0.1851, 0.8367], ["Ti", 0.5178, 0.6924, 0.8536], ["O", 0.2734, 0.9562, 0.8986], ["O", 0.718, 0.0793, 0.7218], ["O", 0.3863, 0.6696, 0.7686], ["O", 0.3956, 0.3388, 0.8553], ["O", 0.5783, 0.107, 0.9095], ["O", 0.0173, 0.1537, 0.8058], ["O", 0.6781, 0.5175, 0.7086], ["O", 0.8459, 0.8391, 0.7155], ["O", 0.5104, 0.0283, 0.963], ["Ti", 0.6279, 0.13, 0.7496], ["Ti", 0.0741, 0.7021, 0.8089], ["O", 0.0029, 0.5318, 0.6615], ["O", 0.1878, 0.8278, 0.6627], ["O", 0.4981, 0.3273, 0.9103], ["O", 0.162, 0.9557, 0.7197], ["Ti", 0.2986, 0.7639, 0.7599], ["Sc", 0.4951, 0.3433, 0.6914], ["O", 0.9721, 0.7773, 0.7817], ["O", 0.7055, 0.0699, 0.7899], ["O", 0.0474, 0.188, 0.7189]]}, "definitions": "The barrier for holes is the channel's valence edge less the insulator's, and that for electrons is the insulator's conduction edge less the channel's. By our own rule, the glass's valence edge passes over one filled level for every 20 anions, which in oxides usually puts it 0.2 to 0.7 eV under the highest, and with nitrogen can put it further. Its conduction edge passes over up to as many empty levels that are spread over fewer than ten atoms.", "run_times": ["r²SCAN and HSE06 on the channel's crystal (8 atoms): 8 s on 16 vCPUs (Intel Xeon).", "melt, quench and vibrations of the glass with PET-MAD, 6 runs (112 atoms): 1,436 to 2,249 s each on 4 vCPUs (AMD EPYC, Intel Xeon).", "r²SCAN relaxation of the glass in the DFT code, 6 runs (112 atoms): 162 to 376 s each on 16 vCPUs (AMD EPYC, Intel Xeon).", "levels of the glass in the DFT code, once with HSE06 and twice with dielectric-dependent PBE0, 6 runs (112 atoms): 349 to 673 s each on 16 vCPUs (AMD EPYC, Intel Xeon).", "melt and quench of the insulator on the channel with PET-MAD, 10 runs (278 atoms): 983 to 1,704 s each on 16 vCPUs (AMD EPYC, Intel Xeon).", "r²SCAN relaxation of the stack in the DFT code, 10 runs (374 atoms): 190 to 573 s each on 16 vCPUs (AMD EPYC, Intel Xeon)."]}